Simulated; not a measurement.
{"formula": "ZrGeF6", "space_group": "P2/c", "property": "spin–orbit splittings at the band edges", "method": {"name": "r²SCAN with spin–orbit coupling", "program": "dft", "known_error": "In our tests on 11 semiconductors with no atom heavier than tellurium, r²SCAN's split-off energies were typically 5% under the measured ones (in Carrier and Wei, arXiv:cond-mat/0403409), while its gaps are usually too narrow, and its spin splittings have had only one test against measurement (Sakano et al., arXiv:1205.3005)."}, "notes": ["The bands, and so the gap, were made self-consistent with spin–orbit coupling, with no atom moved.", "The crystal has an inversion, which with time reversal keeps every level twofold, so no band's spins are split.", "Coordinates of k are in the reciprocal axes of the conventional cell.", "The remaining notes are on the crystal's structure and ground state.", "The gap of a halide in r²SCAN+rVV10 is typically 25 to 35% too narrow, by our tests."], "values": {"r²SCAN_gap_without_the_coupling_eV": 4.84, "r²SCAN_gap_with_the_coupling_eV": 4.84, "valence_top_at": "zone-boundary point k = (0.5, 0.5, 0)", "conduction_bottom_at": "zone-boundary point k = (0.5, 0, 0)", "valence_spin_splitting_meV": 0, "valence_spin_splitting_coefficient_α_eV_Å": 0, "conduction_spin_splitting_meV": 0, "conduction_spin_splitting_coefficient_α_eV_Å": 0}, "structure": {"cell": {"a": 6.422, "b": 5.195, "c": 7.114, "beta": 118.74}, "sites": [["Zr", "2e", 0, 0.0363, 0.25], ["Ge", "2f", 0.5, 0.5902, 0.25], ["F", "4g", 0.105, 0.1963, 0.0173], ["F", "4g", 0.2424, 0.3112, 0.4174], ["F", "4g", 0.3256, 0.15, 0.8053]], "relaxed_in": "r²SCAN+rVV10", "starting_structure": "a guess, made by putting other elements into another crystal's structure, and relaxing or resizing it with learned potentials"}, "ground_state": {"method": "r²SCAN+rVV10", "program": "dft", "energy_above_hull_meV_per_atom": 18, "magnetic_order": "none"}, "notes_on_the_results": {"notes": ["Without the coupling, neither edge is a threefold level that lies clear of the other bands, so no split-off energy is given.", "The remaining notes are on the crystal's structure and ground state.", "An estimate puts this formula's other structure higher. It rests on a stored DFT result in the DFT code's r²SCAN, shifted by a fit to the scale of the DFT code's r²SCAN+rVV10. Only the shift depends on a structure that a learned potential relaxed."]}, "run_times": {"this_property": ["r²SCAN single point (16 atoms, 48 k-points): 9 s on 4 vCPUs (AMD EPYC).", "r²SCAN single point (16 atoms, 192 k-points): 7 s on 16 vCPUs (AMD EPYC).", "r²SCAN single point with band energies (16 atoms, 48 k-points, bands at 104 k-points): 9 s on 16 vCPUs (AMD EPYC).", "r²SCAN single point with band energies (16 atoms, 48 k-points, bands at 18 k-points): 10 s on 4 vCPUs (AMD EPYC).", "r²SCAN+SOC single point with band energies (16 atoms, 48 k-points, with a search for the band edges over many further k-points): 12 s on 16 vCPUs (AMD EPYC).", "Together these used 8.7 vCPU-minutes."]}}